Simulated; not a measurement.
{"formula": "Ni7Ga", "space_group": "P-6m2", "property": "orbital make-up of the electronic states", "method": {"name": "r²SCAN, with Löwdin's projections of the states", "program": "our DFT code", "known_error": "In our tests on 61 crystals, our DFT code and VASP agreed within 0.05 eV on a centre and 1 point on a share nine times in ten, but another choice of orbitals often changes a share by 10 to 60% of itself, and typically moves a centre by 0.1 eV, or by 0.3 for an early metal's d and 0.7 for a metal's p."}, "notes": ["Our DFT code projects the states on free atoms' orbitals, made orthogonal by Löwdin's method, and our own script averages over energy, so counts and shares are approximate.", "A shell's centre is the mean energy of the middle 80% of its filled states, over all its element's atoms, and its marks are the means around their 10% and 90% points. Its count includes its share of the bonds, so a formally empty shell has one too.", "Energies are from the Fermi level, and states are counted down to −12 eV, or −17 for Ga 4s and Ga 4p. A shell may have gaps between its marks, so its centre is a mean and needn't be a level. Weight in a distant band can pull a mark far out, and the centre too.", "Densities of states are of both spins, and are converged to about 5%, except beside narrow peaks and in dips. Those at the Fermi level are averaged over about 0.1 eV, so beside a steep edge they take in its tail.", "The rest of the states lies in shells that aren't named, such as most elements' outer s, or in no orbital, as between the atoms. Most metals' empty p shells aren't projected on, so their neighbours' counts and shares take in part of that weight.", "The remaining notes are on the crystal's structure and ground state.", "r²SCAN can give a metal moments that are too large, or that the real one lacks, and can choose the wrong order."], "caution": "The crystal's structure or ground state is in some doubt; see the notes after the results.", "values": {"filled_shells": {"Ni 3d": {"electrons_per_atom": 8.8, "centre_eV": -2.2, "lower_mark_eV": -4.1, "upper_mark_eV": -0.7}, "Ga 4s": {"electrons_per_atom": 1.3, "centre_eV": -7.89, "lower_mark_eV": -9.8, "upper_mark_eV": -2.8}, "Ga 4p": {"electrons_per_atom": 2.7, "centre_eV": -4.47, "lower_mark_eV": -7.0, "upper_mark_eV": -1.5}}, "states_at_the_fermi_level_per_eV_per_atom": 1.33, "mean_states_per_eV_per_atom_in_ranges_from_the_fermi_level": {"−1.5 to 0 eV": 1.82, "−0.3 to 0 eV": 1.1, "0 to 0.3 eV": 1.21, "0 to 1.5 eV": 0.58}, "shares_at_the_fermi_level_percent": {"Ni 3d": 92, "Ga 4p": 2, "Ga 4s": 1, "the rest": 5}, "states_at_the_fermi_level_per_eV_per_atom_of_its_element": {"Ni 3d": 1.39, "Ga 4s": 0.084, "Ga 4p": 0.23}}, "structure": {"cell": {"a": 4.962, "c": 4.059}, "sites": [["Ni", "1a", 0, 0, 0], ["Ni", "3j", 0.5036, 0.4964, 0], ["Ni", "3k", 0.8344, 0.1656, 0.5], ["Ga", "1d", "1/3", "2/3", 0.5]], "relaxed_in": "r²SCAN", "starting_structure": "a calculated one from the Alexandria database"}, "ground_state": {"method": "r²SCAN", "program": "our DFT code", "energy_above_hull_meV_per_atom": 45, "magnetic_order": "ferromagnetic"}, "notes_on_the_results": {"notes": ["Within 1.5 eV of the Fermi level the density of states, per eV and atom and averaged over about 0.1 eV, is highest (2.87) at −1.45 eV. It stays above half of that from −2.98 to −0.68 eV, which reaches beyond those 1.5 eV. Within 1.5 eV of the Fermi level it is lowest (0.29) at the upper end of that range.", "The remaining notes are on the crystal's structure and ground state.", "Another structure of this formula, one from Alexandria in space group Fm-3m, lies 29 meV per atom below the crystal."]}, "run_times": {"this_property": ["Our DFT code, r²SCAN single point with density of states (8 atoms, 576 k-points, 3,600-point k-mesh for the density of states, spin-polarised): 46 s on 16 vCPUs (AMD EPYC)."]}}